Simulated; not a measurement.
{"material": "amorphous Ti₀.₉Sm₀.₁O₁.₉₅ on Si", "family": "amorphous insulators on silicon, germanium and other cubic channels", "design": {"channel": "Si", "host": "Ti", "guest": "Sm", "share": 0.1, "nitrogen": 0}, "what": "one periodic stack of amorphous Ti₀.₉Sm₀.₁O₁.₉₅ and Si(001), with two interfaces", "formula": "Sm4Ti35O92Si88", "method": "A stack is periodic, with two abrupt interfaces on Si(001), and has no native oxide, interlayer, hydrogen or fixed charge. The insulator has just enough extra anions to take the electrons of the faces' cut bonds. The insulator was melted and quenched between the faces by the learned potential PET-MAD, with every mass set to 25 u, under restraints that keep the channel whole, its back bonds free of anions, the anions apart and the film unpolarised. Then r²SCAN relaxed it for up to about eight steps at one k-point, with the channel's inner planes held, and lined up the two sides by the potentials at their atoms. The insulator's edges are medians over 6 cells of the glass alone, which PET-MAD quenched and r²SCAN relaxed. They are from PBE0 with 1/ε∞ of exact exchange, in one snapshot of PET-MAD's zero-point and 300 K vibrations. The channel's edges are HSE06's at r²SCAN's lattice, with the valence edge raised as spin–orbit coupling raises r²SCAN's. The code is our DFT code, but for the channel's lattice and spin–orbit shift and the glass's ε∞, which are VASP's.", "check_against_measurements": {"summary": "This method failed its check, against internal photoemission from one group on 12 channels and photoemission from seven groups on silicon. Between channels, a change in the insulator's conduction edge over the channel's valence edge was 0.68 eV off (root mean square), where 0.5 was allowed and predicting no change gives 0.70. A change of insulator was 0.69 eV off for electrons, against 0.64, and 0.87 for holes, against 0.92. Without silica, both were about twice as far off as predicting no change. Against internal photoemission, the conduction edges of insulators other than silica lay 0.5 eV too low on silicon, on average, and 0.5 eV too high on germanium. Barriers for holes were 0.7 eV too high on average, and Al₂O₃'s and HfO₂'s on silicon 0.9 to 2.3 eV too high. Nine of the alloy channels weren't compared, SiGe among them. The channel's gap, which the barrier for electrons subtracts, is unchecked, as are the density, the permittivity and the bonds.", "properties": {}}, "known_limit": "Where our DFT code holds a lanthanide's 4f shell in the core, it uses pslibrary's PAW files with an added f projector. That projector was set by agreement with VASP, so a repeat in VASP isn't wholly independent.", "caveats": ["The potential feels no long-range field, and it sets where the ions near the interface end up, and so the interface's dipole. Melting eight pairs again in r²SCAN moved their mean barriers by up to 0.7 eV, and the standard errors leave that out.", "A stack has a gap if r²SCAN gives it over 0.3 eV at its one k-point. The others are averaged in, and the mean is unsound if they are the majority.", "The learned potential treated Sm as Y. DFT has Sm with its 4f shell in the core, so the edges leave out any 4f levels.", "By our own rule, a cell is partly crystallised if its cations' strongest Bragg peak is over half a perfect crystal's. Glassy ones have 0.15 to 0.4 of it, and some lie between.", "The hybrid's gaps of these glasses can miss those of real films by about 2 eV either way. Silica's is 9.9 eV against a measured 8.9 (Afanas'ev and Stesmans, 2000)."], "against_photoemission": "This very pair wasn't compared. In the check's TiO₂ on Si, the barrier for holes is 1.13 eV above one group's measured value. This design may miss by another amount.", "this_stack": {"electron_barrier_ev": 0.241, "hole_barrier_ev": 3.393, "r2scan_gap_at_one_k_point_ev": 0.397}, "mean_of_all_stacks": {"electron_barrier_ev": 0.217, "hole_barrier_ev": 3.417, "percent_with_a_gap": 50.0}, "partly_crystallised": false, "strongest_bragg_peak_of_the_cations": 0.167, "mean_atom_of_the_channel_faces": {"bonds_to_insulator_anions": 2.0, "bonds_to_insulator_cations": 0.0, "bonds_along_the_face": 0.0, "share_with_under_four_bonds": 0.0}, "largest_force_left_ev_angstrom": 0.047, "quench_ps": 13.8, "structure_from_learned_potential": {"lattice_angstrom": [[10.88, 0.0, 0.0], [0.0, 10.88, 0.0], [0.0, 0.0, 30.425]], "sites_fractional": [["Si", 0.9723, 0.9786, 0.4481], ["Si", 0.2682, 0.2841, 0.4473], ["Si", 0.0212, 0.5196, 0.4448], ["Si", 0.2276, 0.7258, 0.4491], ["Si", 0.5271, 0.016, 0.4512], ["Si", 0.7245, 0.2337, 0.4507], ["Si", 0.4733, 0.4903, 0.4467], ["Si", 0.7677, 0.7704, 0.4483], ["Si", 0.127, 0.379, 0.3999], ["Si", 0.3753, 0.1248, 0.4084], ["Si", 0.1237, 0.8759, 0.4057], ["Si", 0.3699, 0.6282, 0.4011], ["Si", 0.6208, 0.3773, 0.405], ["Si", 0.8702, 0.128, 0.4048], ["Si", 0.6269, 0.8772, 0.4031], ["Si", 0.8737, 0.6271, 0.4033], ["Si", 0.9986, 0.249, 0.3588], ["Si", 0.2511, 0.0014, 0.3608], ["Si", 0.001, 0.7512, 0.3584], ["Si", 0.2504, 0.5025, 0.3557], ["Si", 0.498, 0.2484, 0.3596], ["Si", 0.7504, 0.002, 0.3578], ["Si", 0.5006, 0.7523, 0.3586], ["Si", 0.7487, 0.4994, 0.3593], ["Si", 0.125, 0.125, 0.3129], ["Si", 0.375, 0.375, 0.3129], ["Si", 0.125, 0.625, 0.3129], ["Si", 0.375, 0.875, 0.3129], ["Si", 0.625, 0.125, 0.3129], ["Si", 0.875, 0.375, 0.3129], ["Si", 0.625, 0.625, 0.3129], ["Si", 0.875, 0.875, 0.3129], ["Si", 0.0, 0.0, 0.2682], ["Si", 0.25, 0.25, 0.2682], ["Si", 0.0, 0.5, 0.2682], ["Si", 0.25, 0.75, 0.2682], ["Si", 0.5, 0.0, 0.2682], ["Si", 0.75, 0.25, 0.2682], ["Si", 0.5, 0.5, 0.2682], ["Si", 0.75, 0.75, 0.2682], ["Si", 0.125, 0.375, 0.2235], ["Si", 0.375, 0.125, 0.2235], ["Si", 0.125, 0.875, 0.2235], ["Si", 0.375, 0.625, 0.2235], ["Si", 0.625, 0.375, 0.2235], ["Si", 0.875, 0.125, 0.2235], ["Si", 0.625, 0.875, 0.2235], ["Si", 0.875, 0.625, 0.2235], ["Si", 0.0, 0.25, 0.1788], ["Si", 0.25, 0.0, 0.1788], ["Si", 0.0, 0.75, 0.1788], ["Si", 0.25, 0.5, 0.1788], ["Si", 0.5, 0.25, 0.1788], ["Si", 0.75, 0.0, 0.1788], ["Si", 0.5, 0.75, 0.1788], ["Si", 0.75, 0.5, 0.1788], ["Si", 0.125, 0.125, 0.1341], ["Si", 0.375, 0.375, 0.1341], ["Si", 0.125, 0.625, 0.1341], ["Si", 0.375, 0.875, 0.1341], ["Si", 0.625, 0.125, 0.1341], ["Si", 0.875, 0.375, 0.1341], ["Si", 0.625, 0.625, 0.1341], ["Si", 0.875, 0.875, 0.1341], ["Si", 0.0, 0.9982, 0.0864], ["Si", 0.2471, 0.2513, 0.0876], ["Si", 0.0044, 0.4966, 0.0898], ["Si", 0.2458, 0.7535, 0.0891], ["Si", 0.4998, 0.0007, 0.0916], ["Si", 0.7487, 0.2492, 0.0871], ["Si", 0.4982, 0.5005, 0.0883], ["Si", 0.7522, 0.749, 0.0889], ["Si", 0.1234, 0.3764, 0.0407], ["Si", 0.372, 0.1175, 0.0468], ["Si", 0.1238, 0.8725, 0.0401], ["Si", 0.3697, 0.6272, 0.0455], ["Si", 0.6176, 0.374, 0.0419], ["Si", 0.8721, 0.1188, 0.0404], ["Si", 0.6221, 0.8761, 0.0473], ["Si", 0.886, 0.6259, 0.0459], ["Si", 0.9773, 0.2661, 0.9966], ["Si", 0.2756, 0.9765, 0.9975], ["Si", 0.0185, 0.7277, 0.994], ["Si", 0.2322, 0.5259, 0.9974], ["Si", 0.505, 0.2217, 0.9997], ["Si", 0.7164, 0.0148, 0.9979], ["Si", 0.4823, 0.7684, 0.0033], ["Si", 0.7767, 0.4821, 0.005], ["O", 0.2035, 0.8477, 0.6719], ["Ti", 0.2285, 0.4978, 0.6385], ["Ti", 0.6035, 0.6455, 0.5342], ["O", 0.2811, 0.7584, 0.4984], ["Ti", 0.1922, 0.7209, 0.7145], ["Ti", 0.7561, 0.377, 0.9205], ["O", 0.7258, 0.7032, 0.5795], ["O", 0.5784, 0.858, 0.6329], ["O", 0.1391, 0.074, 0.6672], ["Sm", 0.737, 0.7356, 0.9329], ["Ti", 0.6689, 0.3383, 0.7654], ["O", 0.0187, 0.7498, 0.7297], ["O", 0.8046, 0.6277, 0.7313], ["O", 0.6265, 0.1245, 0.4632], ["O", 0.9492, 0.5739, 0.8153], ["O", 0.6921, 0.2002, 0.7952], ["O", 0.2903, 0.8622, 0.7547], ["O", 0.7064, 0.7179, 0.4926], ["O", 0.312, 0.4724, 0.9571], ["Ti", 0.51, 0.6167, 0.8351], ["Ti", 0.2432, 0.9811, 0.7136], ["O", 0.8566, 0.7408, 0.8713], ["Ti", 0.9363, 0.6149, 0.6979], ["Ti", 0.1141, 0.1422, 0.5263], ["O", 0.2457, 0.0362, 0.9512], ["O", 0.1901, 0.3312, 0.6313], ["O", 0.9692, 0.4584, 0.4893], ["O", 0.5982, 0.3737, 0.9207], ["O", 0.9942, 0.2445, 0.5477], ["O", 0.0091, 0.48, 0.7328], ["Ti", 0.533, 0.4247, 0.6049], ["O", 0.2648, 0.8583, 0.5807], ["O", 0.5649, 0.0948, 0.8967], ["O", 0.1853, 0.384, 0.7906], ["Ti", 0.6766, 0.7144, 0.7584], ["O", 0.2699, 0.0413, 0.5099], ["Ti", 0.4239, 0.4059, 0.9173], ["O", 0.8552, 0.3594, 0.7723], ["O", 0.4285, 0.5099, 0.7914], ["O", 0.3512, 0.3099, 0.875], ["Ti", 0.5267, 0.0086, 0.6404], ["O", 0.7385, 0.9946, 0.8425], ["O", 0.8813, 0.4672, 0.6647], ["O", 0.0172, 0.3239, 0.8485], ["Sm", 0.4872, 0.6863, 0.659], ["O", 0.5556, 0.7698, 0.8031], ["O", 0.7217, 0.3192, 0.7092], ["Ti", 0.8929, 0.3662, 0.5305], ["O", 0.9408, 0.7774, 0.9528], ["O", 0.5145, 0.5711, 0.4884], ["O", 0.3949, 0.5113, 0.6357], ["O", 0.4071, 0.9839, 0.686], ["O", 0.1674, 0.1723, 0.8733], ["O", 0.806, 0.4534, 0.872], ["O", 0.8816, 0.2036, 0.6676], ["Ti", 0.2984, 0.5063, 0.7576], ["Ti", 0.2945, 0.7052, 0.5562], ["O", 0.8592, 0.3614, 0.9835], ["Ti", 0.0086, 0.1779, 0.8915], ["O", 0.9966, 0.8714, 0.8152], ["O", 0.6984, 0.0585, 0.6195], ["O", 0.189, 0.2546, 0.4914], ["O", 0.8679, 0.0593, 0.7559], ["Sm", 0.8045, 0.873, 0.6205], ["Ti", 0.2017, 0.6584, 0.8406], ["O", 0.185, 0.1038, 0.584], ["O", 0.3736, 0.9747, 0.8415], ["O", 0.6273, 0.5477, 0.6425], ["Ti", 0.9842, 0.8488, 0.875], ["O", 0.3801, 0.8703, 0.9883], ["O", 0.3721, 0.2082, 0.6601], ["O", 0.1241, 0.6232, 0.9816], ["O", 0.5609, 0.72, 0.9631], ["Ti", 0.9954, 0.4322, 0.7928], ["O", 0.6677, 0.5507, 0.7971], ["Ti", 0.4139, 0.8753, 0.8008], ["O", 0.3734, 0.3846, 0.4615], ["Ti", 0.9015, 0.3524, 0.7074], ["Ti", 0.7887, 0.5924, 0.8421], ["O", 0.4294, 0.058, 0.5898], ["Ti", 0.9723, 0.0786, 0.7016], ["Ti", 0.3215, 0.2127, 0.6054], ["O", 0.0304, 0.227, 0.9489], ["O", 0.7557, 0.5393, 0.9559], ["Ti", 0.4688, 0.1279, 0.73], ["O", 0.6389, 0.3058, 0.621], ["O", 0.7728, 0.2923, 0.4965], ["O", 0.5985, 0.1117, 0.6889], ["O", 0.0232, 0.0372, 0.4935], ["O", 0.2909, 0.1418, 0.7353], ["O", 0.65, 0.6518, 0.8722], ["O", 0.2124, 0.5852, 0.5851], ["Ti", 0.9462, 0.8854, 0.7606], ["O", 0.4099, 0.3257, 0.578], ["O", 0.772, 0.8555, 0.7678], ["Ti", 0.1918, 0.344, 0.8487], ["O", 0.5336, 0.0138, 0.7704], ["O", 0.1275, 0.7656, 0.8778], ["O", 0.1233, 0.6217, 0.4602], ["O", 0.4598, 0.7036, 0.5652], ["O", 0.8102, 0.2157, 0.9044], ["O", 0.6154, 0.493, 0.5598], ["Ti", 0.145, 0.9555, 0.6182], ["Ti", 0.715, 0.196, 0.655], ["O", 0.0031, 0.9192, 0.5994], ["O", 0.8571, 0.4668, 0.5756], ["O", 0.4261, 0.2496, 0.9559], ["O", 0.1926, 0.5096, 0.8653], ["O", 0.5833, 0.7415, 0.7148], ["O", 0.7396, 0.9567, 0.9479], ["O", 0.2667, 0.4058, 0.7067], ["O", 0.5114, 0.2796, 0.7494], ["O", 0.8957, 0.9499, 0.6801], ["O", 0.6212, 0.1288, 0.9883], ["O", 0.0812, 0.9865, 0.7403], ["O", 0.3391, 0.6354, 0.7133], ["Sm", 0.357, 0.1081, 0.8985], ["O", 0.1294, 0.6062, 0.6725], ["Ti", 0.3722, 0.9631, 0.5399], ["Ti", 0.7176, 0.0682, 0.8972], ["Ti", 0.2111, 0.2569, 0.6928], ["O", 0.4484, 0.538, 0.8824], ["O", 0.8717, 0.8734, 0.4621], ["O", 0.8698, 0.6921, 0.646], ["O", 0.19, 0.6293, 0.7775], ["Ti", 0.7789, 0.5717, 0.6145], ["O", 0.9622, 0.0164, 0.8906], ["Ti", 0.7152, 0.0323, 0.7864], ["O", 0.494, 0.9482, 0.498], ["O", 0.0529, 0.2517, 0.716], ["O", 0.3568, 0.723, 0.8352]]}, "structure_after_r2scan": {"lattice_angstrom": [[10.88, 0.0, 0.0], [0.0, 10.88, 0.0], [0.0, 0.0, 30.425]], "sites_fractional": [["Si", 0.9711, 0.9757, 0.4469], ["Si", 0.2693, 0.2812, 0.4458], ["Si", 0.0248, 0.5192, 0.4445], ["Si", 0.2292, 0.7246, 0.4483], ["Si", 0.5293, 0.0164, 0.4493], ["Si", 0.7265, 0.2306, 0.4492], ["Si", 0.4731, 0.4851, 0.4447], ["Si", 0.7681, 0.769, 0.4471], ["Si", 0.1273, 0.3778, 0.3997], ["Si", 0.3756, 0.1231, 0.4076], ["Si", 0.1245, 0.8748, 0.4057], ["Si", 0.3711, 0.6274, 0.4009], ["Si", 0.6232, 0.3754, 0.4046], ["Si", 0.8714, 0.126, 0.4041], ["Si", 0.6276, 0.8757, 0.4025], ["Si", 0.8751, 0.625, 0.4037], ["Si", 0.9987, 0.2485, 0.3582], ["Si", 0.2508, 0.0006, 0.3602], ["Si", 0.0011, 0.7501, 0.3583], ["Si", 0.2503, 0.502, 0.3555], ["Si", 0.4985, 0.248, 0.3592], ["Si", 0.7504, 0.0012, 0.3572], ["Si", 0.5007, 0.7517, 0.358], ["Si", 0.7495, 0.4992, 0.3589], ["Si", 0.125, 0.125, 0.3129], ["Si", 0.375, 0.375, 0.3129], ["Si", 0.125, 0.625, 0.3129], ["Si", 0.375, 0.875, 0.3129], ["Si", 0.625, 0.125, 0.3129], ["Si", 0.875, 0.375, 0.3129], ["Si", 0.625, 0.625, 0.3129], ["Si", 0.875, 0.875, 0.3129], ["Si", 0.0, 0.0, 0.2682], ["Si", 0.25, 0.25, 0.2682], ["Si", 0.0, 0.5, 0.2682], ["Si", 0.25, 0.75, 0.2682], ["Si", 0.5, 0.0, 0.2682], ["Si", 0.75, 0.25, 0.2682], ["Si", 0.5, 0.5, 0.2682], ["Si", 0.75, 0.75, 0.2682], ["Si", 0.125, 0.375, 0.2235], ["Si", 0.375, 0.125, 0.2235], ["Si", 0.125, 0.875, 0.2235], ["Si", 0.375, 0.625, 0.2235], ["Si", 0.625, 0.375, 0.2235], ["Si", 0.875, 0.125, 0.2235], ["Si", 0.625, 0.875, 0.2235], ["Si", 0.875, 0.625, 0.2235], ["Si", 0.0, 0.25, 0.1788], ["Si", 0.25, 0.0, 0.1788], ["Si", 0.0, 0.75, 0.1788], ["Si", 0.25, 0.5, 0.1788], ["Si", 0.5, 0.25, 0.1788], ["Si", 0.75, 0.0, 0.1788], ["Si", 0.5, 0.75, 0.1788], ["Si", 0.75, 0.5, 0.1788], ["Si", 0.125, 0.125, 0.1341], ["Si", 0.375, 0.375, 0.1341], ["Si", 0.125, 0.625, 0.1341], ["Si", 0.375, 0.875, 0.1341], ["Si", 0.625, 0.125, 0.1341], ["Si", 0.875, 0.375, 0.1341], ["Si", 0.625, 0.625, 0.1341], ["Si", 0.875, 0.875, 0.1341], ["Si", 0.0007, 0.9975, 0.087], ["Si", 0.2479, 0.2511, 0.088], ["Si", 0.0049, 0.4976, 0.089], ["Si", 0.2472, 0.7519, 0.0895], ["Si", 0.5011, 0.9996, 0.0914], ["Si", 0.7498, 0.2483, 0.0877], ["Si", 0.4988, 0.5004, 0.0887], ["Si", 0.7532, 0.7486, 0.0887], ["Si", 0.126, 0.3765, 0.0401], ["Si", 0.373, 0.1185, 0.047], ["Si", 0.1258, 0.873, 0.0411], ["Si", 0.3718, 0.627, 0.0456], ["Si", 0.6194, 0.3739, 0.0428], ["Si", 0.8738, 0.1184, 0.0409], ["Si", 0.6237, 0.8744, 0.0463], ["Si", 0.887, 0.6286, 0.044], ["Si", 0.9793, 0.2645, 0.9977], ["Si", 0.2762, 0.9771, 0.9991], ["Si", 0.0267, 0.7306, 0.9935], ["Si", 0.2353, 0.5267, 0.9978], ["Si", 0.5086, 0.2224, 0.0013], ["Si", 0.7182, 0.0173, 0.9987], ["Si", 0.4806, 0.7688, 0.0029], ["Si", 0.7783, 0.4789, 0.0058], ["O", 0.2087, 0.8364, 0.6707], ["Ti", 0.2324, 0.4864, 0.6387], ["Ti", 0.6044, 0.6361, 0.5317], ["O", 0.2872, 0.7575, 0.4979], ["Ti", 0.1895, 0.71, 0.7127], ["Ti", 0.7591, 0.3744, 0.921], ["O", 0.7298, 0.6906, 0.577], ["O", 0.5838, 0.8554, 0.6279], ["O", 0.1458, 0.0644, 0.6661], ["Sm", 0.7366, 0.7359, 0.9356], ["Ti", 0.6743, 0.324, 0.7645], ["O", 0.0186, 0.7387, 0.7295], ["O", 0.8022, 0.6145, 0.7292], ["O", 0.6272, 0.124, 0.4632], ["O", 0.9466, 0.5707, 0.813], ["O", 0.6979, 0.1854, 0.793], ["O", 0.2978, 0.8578, 0.7544], ["O", 0.705, 0.7146, 0.4913], ["O", 0.3137, 0.4752, 0.9561], ["Ti", 0.516, 0.6145, 0.8348], ["Ti", 0.2516, 0.97, 0.7119], ["O", 0.8661, 0.7343, 0.873], ["Ti", 0.9352, 0.6056, 0.6968], ["Ti", 0.1176, 0.1363, 0.5248], ["O", 0.2391, 0.0357, 0.9529], ["O", 0.1947, 0.3208, 0.6311], ["O", 0.9751, 0.4557, 0.4894], ["O", 0.6024, 0.3655, 0.9198], ["O", 0.9998, 0.2394, 0.5474], ["O", 0.0124, 0.4707, 0.7324], ["Ti", 0.538, 0.4176, 0.6034], ["O", 0.2752, 0.8496, 0.5804], ["O", 0.5744, 0.0963, 0.8953], ["O", 0.1867, 0.3801, 0.7911], ["Ti", 0.6787, 0.7073, 0.7568], ["O", 0.2688, 0.0318, 0.5068], ["Ti", 0.4263, 0.4028, 0.9187], ["O", 0.8578, 0.3512, 0.7719], ["O", 0.4314, 0.5072, 0.7896], ["O", 0.3497, 0.3098, 0.8767], ["Ti", 0.5327, 0.005, 0.6368], ["O", 0.7437, 0.9849, 0.8418], ["O", 0.8838, 0.4564, 0.6646], ["O", 0.0185, 0.3272, 0.8494], ["Sm", 0.4831, 0.6863, 0.6559], ["O", 0.5613, 0.7682, 0.8008], ["O", 0.7269, 0.3065, 0.7085], ["Ti", 0.8984, 0.3597, 0.529], ["O", 0.9606, 0.7851, 0.9494], ["O", 0.5143, 0.5644, 0.4874], ["O", 0.3976, 0.4971, 0.6357], ["O", 0.4117, 0.9736, 0.6827], ["O", 0.1666, 0.1715, 0.8718], ["O", 0.8073, 0.4549, 0.8727], ["O", 0.8876, 0.1946, 0.6671], ["Ti", 0.3002, 0.5003, 0.7572], ["Ti", 0.2978, 0.6964, 0.555], ["O", 0.861, 0.359, 0.9834], ["Ti", 0.0093, 0.1749, 0.8926], ["O", 0.0026, 0.8633, 0.8181], ["O", 0.702, 0.0561, 0.6162], ["O", 0.192, 0.2491, 0.4904], ["O", 0.8753, 0.0452, 0.7554], ["Sm", 0.8112, 0.8667, 0.6135], ["Ti", 0.2081, 0.659, 0.8398], ["O", 0.1921, 0.0957, 0.5826], ["O", 0.3816, 0.971, 0.8402], ["O", 0.6285, 0.5418, 0.6404], ["Ti", 0.9926, 0.8408, 0.8823], ["O", 0.3815, 0.8734, 0.9874], ["O", 0.3806, 0.2007, 0.659], ["O", 0.1295, 0.6248, 0.9806], ["O", 0.5507, 0.7157, 0.9611], ["Ti", 0.9965, 0.4281, 0.7929], ["O", 0.6702, 0.5533, 0.7982], ["Ti", 0.4206, 0.8711, 0.7995], ["O", 0.3734, 0.3814, 0.4611], ["Ti", 0.907, 0.3424, 0.7074], ["Ti", 0.792, 0.5943, 0.843], ["O", 0.433, 0.0529, 0.5874], ["Ti", 0.9784, 0.0659, 0.7004], ["Ti", 0.3277, 0.2052, 0.6042], ["O", 0.0324, 0.2256, 0.9493], ["O", 0.7524, 0.5334, 0.9563], ["Ti", 0.475, 0.1196, 0.7273], ["O", 0.6456, 0.301, 0.6203], ["O", 0.7786, 0.2881, 0.495], ["O", 0.6039, 0.1032, 0.6863], ["O", 0.0221, 0.035, 0.4927], ["O", 0.2976, 0.1313, 0.7335], ["O", 0.6526, 0.6607, 0.8715], ["O", 0.2185, 0.5793, 0.5859], ["Ti", 0.9571, 0.8767, 0.7641], ["O", 0.4137, 0.3175, 0.5765], ["O", 0.7803, 0.843, 0.7677], ["Ti", 0.1918, 0.3431, 0.8494], ["O", 0.5398, 0.0058, 0.7675], ["O", 0.1389, 0.7658, 0.8787], ["O", 0.126, 0.6211, 0.4613], ["O", 0.4619, 0.6893, 0.5656], ["O", 0.817, 0.2136, 0.9024], ["O", 0.6183, 0.4816, 0.5576], ["Ti", 0.155, 0.9484, 0.6163], ["Ti", 0.7219, 0.1891, 0.6533], ["O", 0.0172, 0.9082, 0.5953], ["O", 0.8605, 0.4573, 0.5752], ["O", 0.4297, 0.252, 0.9571], ["O", 0.1959, 0.5113, 0.8643], ["O", 0.5874, 0.7388, 0.7127], ["O", 0.745, 0.9606, 0.9483], ["O", 0.2687, 0.3965, 0.7064], ["O", 0.5167, 0.2699, 0.748], ["O", 0.9012, 0.9451, 0.6755], ["O", 0.6217, 0.1287, 0.9878], ["O", 0.0878, 0.973, 0.7388], ["O", 0.3379, 0.6265, 0.7122], ["Sm", 0.3585, 0.1031, 0.8997], ["O", 0.1291, 0.596, 0.6719], ["Ti", 0.3731, 0.957, 0.5369], ["Ti", 0.7258, 0.0657, 0.896], ["Ti", 0.2162, 0.2464, 0.692], ["O", 0.4589, 0.5286, 0.8802], ["O", 0.8706, 0.8719, 0.4626], ["O", 0.8725, 0.6822, 0.6445], ["O", 0.1926, 0.625, 0.7774], ["Ti", 0.7815, 0.5623, 0.6128], ["O", 0.9656, 0.0127, 0.8914], ["Ti", 0.7209, 0.0161, 0.7854], ["O", 0.4959, 0.9467, 0.4962], ["O", 0.0589, 0.2413, 0.7152], ["O", 0.3647, 0.7194, 0.8348]]}, "definitions": "The barrier for holes is the channel's valence edge less the insulator's, and that for electrons is the insulator's conduction edge less the channel's. By our own rule, the glass's valence edge passes over one filled level for every 20 anions, which in oxides usually puts it 0.2 to 0.7 eV under the highest, and with nitrogen can put it further. Its conduction edge passes over up to as many empty levels that are spread over fewer than ten atoms.", "run_times": ["r²SCAN and HSE06 on the channel's crystal in our DFT code (8 atoms): 26 s on 16 vCPUs (Intel Xeon).", "melt, quench and vibrations of the glass with PET-MAD, 6 runs (103 atoms): 820 to 1,685 s each on 4 vCPUs (AMD EPYC, Intel Xeon).", "r²SCAN relaxation of the glass in our DFT code, 6 runs (103 atoms): 212 to 670 s each on 16 vCPUs (AMD EPYC, Intel Xeon).", "levels of the glass in our DFT code, once with HSE06 and twice with dielectric-dependent PBE0, 6 runs (103 atoms): 325 to 711 s each on 16 vCPUs (AMD EPYC, Intel Xeon).", "melt and quench of the insulator on the channel with PET-MAD, 10 runs (219 atoms): 432 to 1,311 s each on 16 vCPUs (AMD EPYC, Intel Xeon).", "r²SCAN relaxation of the stack in our DFT code, 10 runs (219 atoms): 181 to 573 s each on 16 vCPUs (Intel Xeon)."]}